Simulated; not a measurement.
{"conductor": "TiSi2 (C54)", "space_group": "Fddd", "boundary": "(011) twin boundary", "disorientation_deg": 88, "guest": "Mg in place of Ti", "series": ["The resistance that guests add to the (011) twin boundary of TiSi2 (C54)", "The resistance that Mg adds to conductors' grain boundaries"], "method": "Landauer transmission at zero bias between two semi-infinite perfect crystals, from plane-wave PAW DFT in our DFT code, in r²SCAN, PBEsol and LAK (the meta-GGA of Lebeda, Aschebrock and Kümmel), all on one structure. The junction's potential comes from a slab of 98 atoms, with about 15 Å or more of each crystal, k-points that span 38 Å or more, a Gaussian smearing of 0.1 eV and no search for lower electronic states. Each crystal's potential comes from a bulk run of its own. The plane waves fade out smoothly around 360 eV in r²SCAN, 330 eV in PBEsol and 570 eV in LAK. The conductance per area, G, is averaged over the electrons' energies at 300 K, with the atoms at rest, and is summed over 1,468 inequivalent k-points in r²SCAN, which the program refined. With G₁ and G₂ the perfect crystals' ballistic conductances, the specific resistance is 1/G − (1/G₁ + 1/G₂)/2, a formula that takes the arriving electrons' directions to be randomised. 1 fΩ m² is 10⁻¹⁵ Ω m². Those sizes and methods are of the cell with 3.53 guests per nm². The clean boundary has the same cutoffs, in its own repeat.", "structure_found_by": "The clean boundary is flat, ordered and at 0 K. 1,394 trials on interatomic potentials, ranked by the learned potential PET-MAD, proposed its forms, at the crystal's own composition. r²SCAN relaxed the best in a periodic bicrystal, whose boundaries are about 12 Å apart, and this is the lowest that ended soundly, or the simplest that ties with it. It was then set between two perfect crystals at r²SCAN's lattice, which were held at the offset of that bicrystal's grains, and r²SCAN relaxed the 19 Å between them again, in a slab with about 7 Å or more of each. At 0.88 guests per nm², a learned potential proposed the guest's sites, r²SCAN relaxed 2 of them, and the lowest sound one was taken. Each denser cell starts from that site in a smaller repeat, with no new search, so it needn't be the lowest form at its coverage, and whether it would form wasn't calculated. Every cell was relaxed as a bicrystal with guests at one of its two boundaries, whose grains could part and slide, and then between perfect crystals as the clean one was. The guests are an ordered array, and not a random one. The dilute guest had no moment over 0.1 μB, so no cell has spin.", "tests": "On 15 ordered grain boundaries in 11 conductors, 25 Å of each crystal in the slab changed the resistance by at most 0.5%. Relaxing a region about 10 Å thicker around each of those boundaries changed its resistance by at most 2%. As a second code, SIESTA with TBtrans repeated 200 of our smaller ordered boundaries in PBEsol, on the same structures and by the same formula. Of those, 95 had a guest, and 183 were drawn at random. It gave no result on 2 more. Our DFT code's whole resistance differed from SIESTA's by a median 1.3%, and by at most 20%. In seven null tests, in which the guest was the host's own atom in a shaken supercell, the resistance came within 1.5% of the clean boundary's, and our margin for a real change is twice that. Without the refined run, what the guests add in the main method moved by a median 0.2% of the clean boundary's resistance, and by at most 3%, in 51 cells of 19 cases. A null test at copper's coherent twin was then 3.6% off, so without that run the margin is 7% at a boundary that reflects under a tenth.", "lab_check": "We found no usable measurement of what a known amount of an impurity adds to a boundary's resistance. On elemental metals' clean boundaries this method missed its lab check, as in earlier studies, since real polycrystals resisted up to several times as much.", "the_dilute_site": {"about": "In r²SCAN, PBEsol and RPBE, on r²SCAN's structures, scaled to each method's lattice, at a fixed length and at 0 K. A negative energy favours the boundary over the guest's lowest such site in the bulk. In 20 tests, twice the area moved such an energy by about 0.04 eV on average (3 to 6% of the mean size), and by 0.2 eV at most. The lab check above isn't of these energies.", "sort": "in place of Ti", "distance_from_the_boundary's_plane_A": 0.0, "segregation_energy_eV": {"r²SCAN": -0.7, "PBEsol": -0.68, "RPBE": -0.64}}, "by_coverage": [{"guests_per_nm2": 0.88, "guests'_spacing_along_their_rows_and_between_those_A": [11.2, 10.1], "doubts": ["Some of these results are doubtful; see the notes after them."], "results": {"r²SCAN": {"specific_resistance_fOhm_m2": 1.15, "conductance_per_fOhm_m2": 0.3585, "perfect_crystal's_ballistic_conductance_per_fOhm_m2": 0.612, "percent_of_channels_reflected": 41.4, "program's_estimate_of_the_k_sum's_error_in_the_conductance_percent": 0.6}, "PBEsol": {"specific_resistance_fOhm_m2": 1.13, "conductance_per_fOhm_m2": 0.3615, "perfect_crystal's_ballistic_conductance_per_fOhm_m2": 0.611, "percent_of_channels_reflected": 40.9, "program's_estimate_of_the_k_sum's_error_in_the_conductance_percent": 0.7}, "LAK": {"specific_resistance_fOhm_m2": 1.14, "conductance_per_fOhm_m2": 0.362, "perfect_crystal's_ballistic_conductance_per_fOhm_m2": 0.615, "percent_of_channels_reflected": 41.2, "program's_estimate_of_the_k_sum's_error_in_the_conductance_percent": 0.7}}, "clean_boundary's_specific_resistance_fOhm_m2": {"r²SCAN": 0.827, "PBEsol": 0.783, "LAK": 0.814}, "added_resistance_fOhm_m2": {"r²SCAN": 0.328, "PBEsol": 0.347, "LAK": 0.323}, "added_as_percent_of_the_clean": {"r²SCAN": 40, "PBEsol": 44, "LAK": 40}, "agreement": "All 3 methods with a value have it raise the resistance, by 40% to 44%.", "in_r²SCAN": {"guest's_neighbours_within_1.25_times_its_shortest_bonds_A": {"Si": [2.74, 2.74, 2.76, 2.76, 2.78, 2.78, 2.81, 2.81, 2.89, 2.89], "Ti": [3.09, 3.24, 3.24]}, "widening_over_the_clean_boundary_A": 0.03, "grains'_slide_from_the_start_A": 0.0, "largest_change_in_a_distance_under_3.5_A_from_the_start_A": 0.01, "guest's_Bader_charge_e": 1.62}, "notes_on_the_results": {"doubts": ["In r²SCAN and PBEsol and LAK this cell or the clean one lacks the second, refined self-consistent run, so their difference is less sure."]}}, {"guests_per_nm2": 3.53, "guests'_spacing_along_their_rows_and_between_those_A": [4.8, 5.9], "doubts": ["Some of these results are doubtful; see the notes after them."], "results": {"r²SCAN": {"specific_resistance_fOhm_m2": 2.27, "conductance_per_fOhm_m2": 0.2564, "perfect_crystal's_ballistic_conductance_per_fOhm_m2": 0.612, "percent_of_channels_reflected": 58.1, "program's_estimate_of_the_k_sum's_error_in_the_conductance_percent": 0.7}, "PBEsol": {"specific_resistance_fOhm_m2": 2.32, "conductance_per_fOhm_m2": 0.2526, "perfect_crystal's_ballistic_conductance_per_fOhm_m2": 0.612, "percent_of_channels_reflected": 58.7, "program's_estimate_of_the_k_sum's_error_in_the_conductance_percent": 0.7}, "LAK": {"specific_resistance_fOhm_m2": 2.21, "conductance_per_fOhm_m2": 0.2609, "perfect_crystal's_ballistic_conductance_per_fOhm_m2": 0.615, "percent_of_channels_reflected": 57.6, "program's_estimate_of_the_k_sum's_error_in_the_conductance_percent": 0.7}}, "clean_boundary's_specific_resistance_fOhm_m2": {"r²SCAN": 0.827, "PBEsol": 0.783, "LAK": 0.814}, "added_resistance_fOhm_m2": {"r²SCAN": 1.44, "PBEsol": 1.54, "LAK": 1.39}, "added_as_percent_of_the_clean": {"r²SCAN": 174, "PBEsol": 197, "LAK": 171}, "agreement": "All 3 methods with a value have it raise the resistance, by 171% to 197%.", "in_r²SCAN": {"guest's_neighbours_within_1.25_times_its_shortest_bonds_A": {"Si": [2.73, 2.73, 2.76, 2.76, 2.8, 2.8, 2.8, 2.81, 2.83, 2.83], "Ti": [3.14, 3.26, 3.26, 3.35]}, "widening_over_the_clean_boundary_A": 0.09, "grains'_slide_from_the_start_A": 0.0, "largest_change_in_a_distance_under_3.5_A_from_the_start_A": 0.07, "guest's_Bader_charge_e": 1.62}, "notes_on_the_results": {"doubts": ["In r²SCAN and PBEsol and LAK this cell or the clean one lacks the second, refined self-consistent run, so their difference is less sure."]}}], "the_boundary": {"about": "In r²SCAN, for the clean boundary in the periodic bicrystal. A bond joins unlike atoms within 3.47 Å. An atom is disturbed if its neighbours lie, as a root mean square, over a tenth of the shortest bond from their places in either grain.", "lattice_constants_A": [4.779, 8.228, 8.521], "energy_J_m2": 0.273, "excess_volume_A3_per_A2": 0.12, "repeat's_area_A2": 28.3, "the_boundary's_plane_is": "a mirror", "disturbed_atoms_per_nm2": 35.3, "net_bonds_missing_per_nm2": 0.0, "shortest_distances_A": {"bicrystal": {"Si–Si": 2.31, "Si–Ti": 2.48, "Ti–Ti": 3.18}, "bulk": {"Si–Si": 2.52, "Si–Ti": 2.55, "Ti–Ti": 3.19}}}, "structure_at_3.53_guests_per_nm2": {"guest's_place_among_the_atoms_between_counted_from_0": 19, "repeat_in_the_plane_A": [[4.7789, 0.0, 0.0], [0.0, 5.9227, 0.0]], "lower_crystal": {"fills_the_heights_below_A": 2.533, "vectors_A": [[-4.7789, 0.0, 0.0], [0.0, -5.9227, 0.0], [2.3894, 2.8576, 2.9596]], "atoms_A": [["Ti", 4.186, 1.48, 5.973], ["Ti", 2.991, 1.583, 3.014], ["Si", 1.796, 0.758, -0.908], ["Si", 1.796, 2.616, 1.016], ["Si", 2.991, -0.346, 1.016], ["Si", 2.991, 3.512, 5.011]]}, "atoms_between_A": [["Ti", 1.796, 4.544, 3.015], ["Ti", 2.993, 1.581, 3.015], ["Si", 4.188, 5.472, 3.977], ["Si", 0.6, 2.511, 3.975], ["Si", 2.997, 3.509, 5.009], ["Si", 1.793, 0.548, 5.008], ["Ti", 0.607, 4.438, 5.971], ["Ti", 4.186, 1.477, 5.978], ["Si", 2.995, 5.36, 6.917], ["Si", 1.8, 2.399, 6.93], ["Si", 4.19, 3.411, 7.969], ["Si", 0.604, 0.459, 7.981], ["Ti", 1.793, 4.322, 8.902], ["Ti", 2.981, 1.374, 8.948], ["Si", 4.196, 5.192, 9.85], ["Si", 0.6, 2.315, 9.923], ["Si", 1.722, 0.218, 10.768], ["Si", 3.012, 3.328, 10.835], ["Ti", 0.647, 4.151, 11.992], ["Mg", 4.098, 1.074, 11.991], ["Si", 3.012, 3.328, 13.148], ["Si", 1.723, 0.218, 13.215], ["Si", 0.6, 2.314, 14.06], ["Si", 4.196, 5.192, 14.133], ["Ti", 2.982, 1.374, 15.035], ["Ti", 1.793, 4.321, 15.081], ["Si", 0.604, 0.458, 16.003], ["Si", 4.19, 3.41, 16.014], ["Si", 1.8, 2.398, 17.053], ["Si", 2.995, 5.359, 17.066], ["Ti", 4.186, 1.477, 18.006], ["Ti", 0.607, 4.437, 18.012], ["Si", 2.997, 3.509, 18.975], ["Si", 1.793, 0.548, 18.975], ["Si", 4.188, 5.472, 20.007], ["Si", 0.6, 2.511, 20.008], ["Ti", 2.993, 1.581, 20.969], ["Ti", 1.796, 4.544, 20.968]], "upper_crystal": {"fills_the_heights_above_A": 21.451, "vectors_A": [[4.7789, 0.0, 0.0], [0.0, 5.9227, 0.0], [-2.3894, -2.8576, 2.9596]], "atoms_A": [["Ti", 0.602, 4.441, 18.01], ["Ti", 1.796, 4.337, 15.05], ["Si", 2.991, 5.162, 11.129], ["Si", 2.991, 3.304, 13.053], ["Si", 1.796, 6.266, 13.053], ["Si", 1.796, 2.408, 17.048]]}}, "run_times": ["r²SCAN relaxation between two leads, in our DFT code (66 atoms): 9 s on one H200.", "r²SCAN relaxation of a bicrystal and its third vector, in our DFT code (192 atoms): 162 s on 32 vCPUs (Intel Xeon).", "r²SCAN relaxation of a bicrystal and its third vector, in our DFT code (192 atoms): 12 s on one H200.", "r²SCAN relaxation between two leads, in our DFT code, 2 runs (66 to 264 atoms): 36 to 274 s each on 32 vCPUs (AMD EPYC, Intel Xeon).", "r²SCAN transmission in our DFT code (392 atoms): 489 s on one H100.", "PBEsol transmission in our DFT code (392 atoms): 530 s on one H100.", "LAK transmission in our DFT code (392 atoms): 784 s on one H100.", "r²SCAN transmission in our DFT code, 2 runs (98 atoms): 1,299 to 1,865 s each on 32 vCPUs (Intel Xeon).", "PBEsol transmission in our DFT code, 2 runs (98 atoms): 476 to 1,412 s each on 32 vCPUs (Intel Xeon).", "LAK transmission in our DFT code, 2 runs (98 atoms): 1,134 to 1,517 s each on 32 vCPUs (AMD EPYC, Intel Xeon).", "r²SCAN relaxation of a bicrystal and its third vector, in our DFT code, 2 runs (48 atoms): 20 to 73 s each on 16 vCPUs (AMD EPYC, Intel Xeon)."]}